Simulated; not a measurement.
{"formula": "LiSrTeBr", "space_group": "R-3m", "property": "effective masses", "method": {"name": "r²SCAN+rVV10 without spin–orbit coupling or phonons, as the bare bands' conductivity masses, averaged over each edge's carriers at 300 K", "program": "The DFT code and BoltzTraP2 26.3.1", "known_error": "In our tests against HSE06 with spin–orbit coupling, r²SCAN's mean masses were 8% off for the electrons of 12 semiconductors and 13% off for the holes of nine, which were mostly too light."}, "notes": ["A carrier's mass is the harmonic mean over directions.", "The distance to the next band is the least at one k-point, among the states within 0.1 eV of the edge.", "Spin–orbit coupling on its heavy atoms can change the masses markedly.", "Spin–orbit coupling splits a degenerate valence top, and can make the holes' density-of-states mass lighter.", "Values are capped at 50 mₑ. A heavier mass is only rough, and the interpolation's noise can make it far too light.", "Coordinates of k are in the reciprocal axes of the conventional cell.", "The remaining notes are on the crystal's structure and ground state.", "The gap in r²SCAN+rVV10 is typically 20 to 30% too narrow, by our tests.", "With spin–orbit coupling a gap in r²SCAN+rVV10 is usually too narrow, so it needn't be nearer the real one than the gap without."], "values": {"electron_mass_mₑ": 0.54, "electron_masses_by_direction_mₑ": {"in the ab plane": 0.43, "along c": 1.1}, "electron_density_of_states_mass_mₑ": 1.5, "effective_density_of_conduction_states_at_300_K_per_cm3": 4.5e+19, "conduction_bottom_at": "zone-boundary point k = (0, 0.5, 1)", "distance_to_the_next_conduction_band_eV": 0.25, "hole_mass_mₑ": 1.5, "hole_masses_by_direction_mₑ": {"in the ab plane": 0.98, "along c": "over 50"}, "hole_density_of_states_mass_mₑ": 2.9, "effective_density_of_valence_states_at_300_K_per_cm3": 1.3e+20, "valence_top_at": "Γ", "distance_to_the_next_valence_band_eV": 0.0}, "structure": {"cell": {"a": 4.65, "c": 39.776}, "sites": [["Li", "6c", 0, 0, 0.1904], ["Sr", "6c", 0, 0, 0.4037], ["Te", "6c", 0, 0, 0.12], ["Br", "6c", 0, 0, 0.2995]], "relaxed_in": "r²SCAN+rVV10", "starting_structure": "a calculated one from the Alexandria database"}, "ground_state": {"method": "r²SCAN+rVV10", "program": "dft", "energy_above_hull_meV_per_atom": 50, "magnetic_order": "none"}, "notes_on_the_results": {"notes": ["Holes, whose edge lies at Γ: 0.98 mₑ in the ab plane and 51 along c, with a harmonic mean of 1.46. Their density-of-states mass, with all bands and valleys, is 2.93 mₑ. Two bands meet at the edge, to within 5 meV."]}, "run_times": {"this_property": ["r²SCAN+rVV10 single point with band energies (8 atoms, 49 k-points, bands at 42 k-points): 13 s on 4 vCPUs (Intel Xeon).", "r²SCAN+rVV10 single point with band energies, 4 runs (8 atoms, 49 k-points): from 5 s to 18 s (both of those: bands at 320 k-points) on 16 vCPUs, summing to 50 s.", "BoltzTraP2, band interpolation and Boltzmann transport (8 atoms, 7 bands, 426 irreducible k-points): 4 s on 4 vCPUs (AMD EPYC).", "Together these used 14 vCPU-minutes."]}}